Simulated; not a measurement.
{"formula": "BaLa2PdO5", "space_group": "P4/mbm", "property": "point defect", "of": {"defect": "Tm on La's site"}, "method": {"name": "r²SCAN supercell at one k-point, searched from several starting structures in PBEsol, corrected for its size, and set against HSE06's band edges, with the 4f electrons of Tm held in the core, as many as Tm³⁺ has", "program": "VASP 6.6.1, with our DFT code for the band edges and the permittivity, and pydefect 0.10.1 for the correction", "known_error": "This sort of defect wasn't checked systematically, but donors' levels deeper than 0.1 eV were 0.4 eV from measured ones on average, and anion vacancies' 0.6 eV; any level at which the 4f shell of Tm gains or loses an electron is missing, and so is any charge that needs one; formation energies were 0.5 eV off for Schottky and Frenkel pairs, nearly all in halides, and a like calculation of neutral oxygen vacancies was 0.8 eV off."}, "notes": ["Charges from +2 to −2 were calculated, in a supercell of 72 atoms whose images lie 11.4 Å apart. There, at one mean-value k-point, away from Γ, VASP relaxed 13 defect structures with PBEsol, and then, with r²SCAN, the best at each charge that the defect held. A relaxation stops, often at its first step in the second functional, once it is predicted to gain under 4 meV more in the first or 8 meV in the second, and that gain is counted. One that runs out of steps may have up to 50 meV left. The size correction (after Kumagai and Oba) uses a static permittivity of 26 to 31 by axis.", "An electron that might trap itself beside it wasn't sought. Only the nearest neighbours are listed, so longer bonds may be left out.", "The remaining notes are on the crystal's structure and ground state.", "In our tests on compounds of Rh, Ir, Pd, Pt or Au with oxygen or a halogen, the gap in r²SCAN was typically 30 to 50% narrower than HSE06's, which may itself be too wide."], "caution": "Some of these results are doubtful; see the notes after them.", "values": {"stable_charges": null, "transition_levels": null, "formation_energy_with_fermi_level_at_valence_band_top_eV": null, "formation_energy_with_fermi_level_in_mid_gap_eV": null}, "structure": {"cell": {"a": 6.886, "c": 5.939}, "sites": [["Ba", "2a", 0, 0, 0], ["La", "4h", 0.1747, 0.6747, 0.5], ["Pd", "2d", 0, 0.5, 0], ["O", "2b", 0, 0, 0.5], ["O", "8k", 0.3581, 0.8581, 0.2448]], "relaxed_in": "r²SCAN", "starting_structure": "a calculated one from the Open Quantum Materials Database"}, "ground_state": {"method": "r²SCAN", "program": "our DFT code", "energy_above_hull_meV_per_atom": 0, "magnetic_order": "none"}, "notes_on_the_results": {"notes": ["The band edges are HSE06's, by our DFT code, 4.3 eV apart. Aligned by the mean electrostatic potential, HSE06's valence-band top lies 0.90 eV below r²SCAN's, and its conduction-band bottom 0.59 eV above r²SCAN's, whose gap is 2.78 eV with the supercell's settings. Unless it is said below, a deep level stays put while those edges move, so its depth changes by that edge's shift.", "The defect's levels aren't settled, since at a charge of −1 and −2 a run didn't finish or didn't settle.", "The study goes on without counting those runs of the defect, so none of the numbers below is settled. That leaves no calculated state at a charge of −1 and −2, though one there may be stable. It may lie far lower, so any formation energy below may be far too high, and any charge beyond those that were calculated is a guess. As the Fermi level rises through the gap, the defect's charge goes from +1 to 0. (+1/0) lies 0.55 eV above the valence-band top and 3.72 eV below the conduction-band bottom: its hole traps itself on a single Pd (one with 4 O neighbours). That comes from the closed shell's own orbital, counted from the band edge, which avoids the self-interaction that spreads such a carrier. This level moves with that edge, so HSE06's shift is no part of its depth. This study doesn't try the perfect crystal, which may trap a hole as deeply by itself.", "At a charge of 0, it has 8 O at 2.23 to 2.56 Å, where La had 8 O at 2.34 to 2.67 Å. At a charge of +1 the defect has the trapped hole. 56% of its orbital is on one Pd, with 34% in all on two O nearby. The Pd's 4 bonds to O, of 2.01 Å, shorten by between 0.00 and 0.09 Å.", "Formation energy, not settled: 0.57 eV with the Fermi level in mid-gap (0.02 eV at the valence-band top and 0.57 eV at the conduction-band bottom), under the conditions of growth that favour the defect most, with chemical potentials, counted from the elements at 0 K, of −7.90 eV for Tm and −7.25 eV for La, in equilibrium with solid Tm₂O₃ from the Materials Project and solid BaPdO₂ from our own calculations.", "At a charge of +1 the defect can capture an electron from the conduction-band bottom, which frees 3.72 eV. Its luminescence isn't settled, since its levels aren't, so these numbers are only for information. The atoms then move, by 2.4 amu^½ Å in mass-weighted distance, and give 0.73 eV to phonons, so the emission peaks at 2.98 eV. Of that relaxation, 0.27 eV is the correction for the cell's size, mostly for the ions' polarisation beyond it. The motion and its forces are only those within the cell. By the forces that set off that motion, the phonons' mean energy is 64 meV, and so the Huang–Rhys factor is 11. That makes the band 0.51 eV wide at half its height in the cold, and 0.56 eV at 300 K. The two states' parabolas cross 3.0 eV up, which is the classical barrier to capture without light. Any error in HSE06's gap passes into these energies.", "At a charge of −1 and −2 at least one starting structure didn't settle, or rearranged the whole cell, and is left out. The 4f electrons of Tm are held in the core, so any band edge, level or trapping that they would bring is left out."]}, "run_times": {"this_property": ["Our DFT code, r²SCAN single point (18 atoms, 36 k-points): 6 s on 4 vCPUs (AMD EPYC).", "Our DFT code, HSE06 single point with band energies (18 atoms, 36 k-points, bands at 4 k-points): 97 s on 16 vCPUs (AMD EPYC).", "Our DFT code, r²SCAN single point with band energies (18 atoms, 5×5×5 k-mesh, bands at 4 k-points): 9 s on 4 vCPUs (AMD EPYC).", "Our DFT code, r²SCAN DFPT Γ-point phonons, permittivity and Born charges with their ground state (18 atoms, 48 k-points, further k-points of its own for the field's response): 34 s on 16 vCPUs (AMD EPYC).", "pydefect, finite-size charge corrections, 12 runs: 2 to 6 s each on 4 vCPUs (AMD EPYC), summing to 41 s.", "Its runs, timed or not, include those on the perfect crystal, and any on an element, but not those behind its hull of competing phases."]}}